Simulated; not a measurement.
{"formula": "K3CePu2Se6", "space_group": "C2/m", "property": "orbital make-up of the electronic states", "method": {"name": "r²SCAN+rVV10, with Löwdin's projections of the states", "program": "our DFT code", "known_error": "In our tests on 61 crystals, our DFT code and VASP agreed within 0.05 eV on a centre and 1 point on a share nine times in ten, but another choice of orbitals often changes a share by 10 to 60% of itself, and typically moves a centre by 0.1 eV, or by 0.3 for an early metal's d and 0.7 for a metal's p."}, "notes": ["Our DFT code projects the states on free atoms' orbitals, made orthogonal by Löwdin's method, and our own script averages over energy, so counts and shares are approximate.", "A shell's centre is the mean energy of the middle 80% of its filled states, over all its element's atoms, and its marks are the means around their 10% and 90% points. Its count includes its share of the bonds, so a formally empty shell has one too.", "Energies are from the valence-band top, and states are counted down to −12 eV, or −17 for K 3p, Ce 5d, Pu 6d and Se 4p. A shell may have gaps between its marks, so its centre is a mean and needn't be a level. Weight in a distant band can pull a mark far out, and the centre too.", "In reality the 5f states of Pu are much changed by spin–orbit coupling and by correlation, which are left out, so their figures are only a rough guide.", "The shares of the highest filled and the lowest empty state are means over any states that are degenerate with them. Those within 0.3 eV can differ, since a flatter band nearby can outweigh that state.", "The rest of the states lies in shells that aren't named, such as most elements' outer s, or in no orbital, as between the atoms. Most metals' empty p shells aren't projected on, so their neighbours' counts and shares take in part of that weight.", "The d shells of Ce and Pu are wide enough to take in part of the neighbours' states, so their weight in the filled states can be too high.", "These states are calculated without spin–orbit coupling, which would split Ce 4f and Se 4p.", "The remaining notes are on the crystal's structure and ground state.", "r²SCAN leaves the 4f electron of trivalent Ce at the Fermi level, which can make an insulator a metal. A partly filled 4f shell has several states in r²SCAN, and a calculation can end in one that is up to 0.1 eV per atom above the lowest.", "A partly filled 5f shell has several states in r²SCAN, and a calculation can end in one that is up to 0.1 eV per atom above the lowest, with another gap and another ranking of the magnetic orders.", "r²SCAN puts the filled 5f levels of plutonium too high and the empty ones too low, so the real gap may be much wider than r²SCAN's.", "r²SCAN+rVV10 can choose the wrong magnetic order, or give one to a crystal that really has none."], "caution": "The crystal's structure or ground state is in some doubt; see the notes after the results.", "structure": {"cell": {"a": 7.454, "b": 13.026, "c": 7.92, "beta": 108.46}, "sites": [["K", "2a", 0, 0, 0], ["K", "4g", 0, 0.334, 0], ["Ce", "2d", 0, 0.5, 0.5], ["Pu", "4h", 0, 0.1668, 0.5], ["Se", "4i", 0.2323, 0, 0.7112], ["Se", "8j", 0.239, 0.3316, 0.7113]], "relaxed_in": "r²SCAN+rVV10", "starting_structure": "a calculated one from the Alexandria database"}, "values": {"filled_shells": {"K 3p": {"electrons_per_atom": 6.0, "centre_eV": -14.41, "lower_mark_eV": -14.5, "upper_mark_eV": -14.2}, "Ce 5d": {"electrons_per_atom": 1.7, "centre_eV": null, "lower_mark_eV": null, "upper_mark_eV": -2.3}, "Ce 4f": {"electrons_per_atom": 1.2, "centre_eV": -0.2, "lower_mark_eV": -2.1, "upper_mark_eV": 0.0}, "Pu 6d": {"electrons_per_atom": 2.0, "centre_eV": null, "lower_mark_eV": null, "upper_mark_eV": -2.5}, "Pu 5f": {"electrons_per_atom": 5.3, "centre_eV": -1.13, "lower_mark_eV": -2.4, "upper_mark_eV": -0.6}, "Se 4p": {"electrons_per_atom": 4.7, "centre_eV": -2.77, "lower_mark_eV": -3.8, "upper_mark_eV": -2.0}}, "shares_within_0.3_eV_of_the_valence_band_top_percent": {"Ce 4f": 98, "Pu 5f": 1}, "shares_within_0.3_eV_of_the_conduction_band_bottom_percent": {"Pu 5f": 89, "Se 4p": 5, "Ce 4f": 2, "Pu 6d": 2, "Ce 5d": 1, "the rest": 2}, "shares_of_the_highest_filled_state_percent": {"Ce 4f": 99, "Pu 5f": 1}, "shares_of_the_lowest_empty_state_percent": {"Pu 5f": 96, "Ce 5d": 2, "Pu 6d": 1, "Se 4p": 1, "the rest": 1}, "other_spins_edge_below_the_valence_band_top_eV": 1.65, "other_spins_edge_above_the_conduction_band_bottom_eV": 1.0, "top_and_bottom_have_opposite_spins": false}, "ground_state": {"method": "r²SCAN+rVV10", "program": "our DFT code", "energy_above_hull_meV_per_atom": 0, "magnetic_order": "ferromagnetic", "kind_of_order_is_decided_in_this_method": false}, "notes_on_the_results": {"notes": ["Part of Ce 5d lies far down, among the s bands, which pull its lower mark down to −11.3 eV, and can pull its centre too, which comes out at −3.76 eV, so neither is given as a value.", "Part of Pu 6d lies far down, among the s bands, which pull its lower mark down to −12.8 eV, and can pull its centre too, which comes out at −4.62 eV, so neither is given as a value.", "The highest energy at which K 3p holds most of the states is −14.32 eV, and the next band begins 0.95 eV above that.", "The remaining notes are on the crystal's structure and ground state.", "The ground state's moments on plutonium are the spins alone, without the orbital moments that spin–orbit coupling brings. The real moments on plutonium, and their order, may be quite different, or they may vanish.", "The magnetic order is undecided, since the lowest states are too close to rank with confidence."]}, "run_times": {"this_property": ["Our DFT code, r²SCAN+rVV10 single point with density of states (12 atoms, 100 k-points, 648-point k-mesh for the density of states, spin-polarised): 3.5 min on 16 vCPUs (Intel Xeon)."]}}